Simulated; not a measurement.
{"formula": "Rb2K3AgP2", "space_group": "P6_3/mmc", "property": "band gap", "method": {"name": "HSE06, without phonons or spin–orbit coupling, but for the values that name the coupling", "program": "dft", "known_error": "In our tests on 80 compounds of Cu or Ag, HSE06 missed the measured gap by 0.35 eV on average, and was usually too narrow."}, "values": {"band_gap_eV": 1.0, "gap_type": "indirect", "valence_top_at": "M", "conduction_bottom_at": "Γ", "least_direct_gap_eV": 1.21, "least_direct_gap_at": "Γ", "band_gap_with_spin_orbit_eV": 1.0}, "structure": {"cell": {"a": 5.787, "c": 18.66}, "sites": [["Rb", "4e", 0, 0, 0.1419], ["K", "2c", "1/3", "2/3", 0.25], ["K", "4f", "1/3", "2/3", 0.0495], ["Ag", "2d", "1/3", "2/3", 0.75], ["P", "4f", "1/3", "2/3", 0.6209]], "relaxed_in": "r²SCAN+rVV10", "starting_structure": "a calculated one, made by putting other elements into a structure from the Materials Project or the Crystallography Open Database and relaxing it with the learned potential PET-OMat"}, "ground_state": {"method": "r²SCAN+rVV10", "program": "dft", "energy_above_hull_meV_per_atom": 25, "band_gap_eV": 0.65, "magnetic_order": "none"}, "notes_on_the_results": {"notes": ["Spin–orbit coupling doesn't change the gap in r²SCAN on this structure, and so is taken not to change HSE06's."]}, "run_times": {"this_property": ["HSE06 single point with band energies (16 atoms, 50 k-points, bands at 4 k-points): 37 s on 32 vCPUs (Intel Xeon).", "r²SCAN single point, 2 runs (16 atoms): 19 s (32 k-points) and 30 s (98 k-points) on 4 vCPUs (Intel Xeon).", "r²SCAN single point with band energies (16 atoms, 54 k-points, bands at 45 k-points): 15 s on 16 vCPUs (Intel Xeon).", "r²SCAN single point with band energies (16 atoms, 54 k-points, bands at 18 k-points): 41 s on 4 vCPUs (Intel Xeon).", "r²SCAN+SOC single point with band energies (16 atoms, 50 k-points, with a search for the band edges over many further k-points): 13 s on 16 vCPUs (AMD EPYC).", "Together these used 33 vCPU-minutes.", "Of these, the runs added for a study of the band edges with spin–orbit coupling (methods run: r²SCAN, r²SCAN+SOC) used 13 vCPU-minutes.", "A calculation may also rest on runs that weren't added for it."]}}